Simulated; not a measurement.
{"formula": "Ga27As26N", "space_group": "P1", "property": "point defect", "of": {"defect": "Mn on Ga's site", "site": ["Ga", "1a", 0.7044, 0.3786, 0.3759]}, "method": {"name": "r²SCAN supercell at one k-point, searched from several starting structures in PBEsol, corrected for its size, and set against HSE06's band edges", "program": "VASP 6.6.1, with our DFT code for the band edges and the permittivity, and pydefect 0.10.1 for the correction", "known_error": "Twenty-nine levels of Ti to Cu, nearly all in tetrahedral semiconductors, were 0.2 eV from measured ones on average, but both in gaps of over 3.5 eV were 0.8 too high; formation energies were 0.5 eV off for Schottky and Frenkel pairs, nearly all in halides, and a like calculation of neutral oxygen vacancies was 0.8 eV off."}, "notes": ["Charges from +4 to −2 were calculated, in a supercell of 108 atoms whose images lie 13.8 Å apart. There, at one mean-value k-point, away from Γ, VASP relaxed 40 defect structures with PBEsol, and then, with r²SCAN, the best at each charge that the defect held. A relaxation stops, often at its first step in the second functional, once it is predicted to gain under 4 meV more in the first or 8 meV in the second, and that gain is counted. One that runs out of steps may have up to 50 meV left. The size correction (after Kumagai and Oba) uses a static permittivity of 14.1. Of three sites it is on the one that is lowest at a charge of +4, by 0.12 and 0.13 eV in PBEsol. Its other charges were started only there, and on another site its levels may differ. Of the 27 sites that Ga has, only three were calculated.", "Where Mn has a partly filled d or f shell, its levels are less sure, since r²SCAN misplaces such a shell.", "But for a few atoms, the crystal's cell is nearly 27 copies of a smaller one. The smaller cell's bands and phonon branches are folded into this one's zone, so a gap may be direct, or a state or mode lie at Γ, only by that folding.", "Only the nearest neighbours are listed, so longer bonds may be left out."], "caution": "Some of these results are doubtful; see the notes after them.", "values": {"host_band_gap_eV": 1.07, "stable_charges": [0, -1], "further_charges_may_be_stable": true, "transition_levels": [{"charges": "0/-1", "above_valence_band_eV": null, "below_conduction_band_eV": null}], "formation_energy_with_fermi_level_at_valence_band_top_eV": {"0": null, "-1": 0.78}, "formation_energy_with_fermi_level_in_mid_gap_eV": 0.24, "growth_for_these_energies": {"favours_the_defect": "most", "chemical_potentials_from_elements_at_0_K_eV": {"Mn": -0.3, "Ga": -0.28}, "in_equilibrium_with": ["the phases into which the crystal would decompose, in its place", "N₂ gas at 1000 K and 1 bar", "solid GaAs from the Materials Project", "solid GaN from the Materials Project", "solid Mn₃As₂ from our own calculations"]}, "unpaired_electrons": {"-1": 5}}, "structure": {"cell": {"a": 6.882, "b": 13.181, "c": 14.335, "alpha": 67.9, "beta": 85.42, "gamma": 85.01}, "sites": [["Ga", "1a", 0, 0, 0], ["Ga", "1a", 0.0177, 0.1609, 0.4059], ["Ga", "1a", 0.0405, 0.0774, 0.6989], ["Ga", "1a", 0.1148, 0.2237, 0.1156], ["Ga", "1a", 0.1475, 0.2975, 0.8168], ["Ga", "1a", 0.1812, 0.3713, 0.5194], ["Ga", "1a", 0.2198, 0.4449, 0.2231], ["Ga", "1a", 0.2599, 0.5225, 0.9256], ["Ga", "1a", 0.2938, 0.5942, 0.6295], ["Ga", "1a", 0.3386, 0.6636, 0.334], ["Ga", "1a", 0.3704, 0.7435, 0.0373], ["Ga", "1a", 0.4067, 0.8224, 0.7366], ["Ga", "1a", 0.4372, 0.8952, 0.4421], ["Ga", "1a", 0.482, 0.9686, 0.1477], ["Ga", "1a", 0.5194, 0.041, 0.8449], ["Ga", "1a", 0.573, 0.1292, 0.5289], ["Ga", "1a", 0.605, 0.1901, 0.2831], ["Ga", "1a", 0.6293, 0.2587, 0.9705], ["Ga", "1a", 0.6667, 0.3339, 0.6692], ["Ga", "1a", 0.7044, 0.3786, 0.3759], ["Ga", "1a", 0.7416, 0.4822, 0.0754], ["Ga", "1a", 0.7755, 0.5571, 0.7779], ["Ga", "1a", 0.8087, 0.6281, 0.4793], ["Ga", "1a", 0.8485, 0.6998, 0.1887], ["Ga", "1a", 0.8888, 0.7797, 0.8882], ["Ga", "1a", 0.9213, 0.8525, 0.5898], ["Ga", "1a", 0.9612, 0.9253, 0.2972], ["As", "1a", 0.0252, 0.804, 0.0298], ["As", "1a", 0.0615, 0.8817, 0.7291], ["As", "1a", 0.0897, 0.9627, 0.4333], ["As", "1a", 0.1371, 0.0294, 0.1391], ["As", "1a", 0.1745, 0.1032, 0.8408], ["As", "1a", 0.2103, 0.1797, 0.5378], ["As", "1a", 0.2466, 0.2488, 0.259], ["As", "1a", 0.2868, 0.3262, 0.9562], ["As", "1a", 0.3226, 0.3991, 0.6586], ["As", "1a", 0.368, 0.4664, 0.363], ["As", "1a", 0.3983, 0.5482, 0.066], ["As", "1a", 0.4342, 0.6257, 0.7666], ["As", "1a", 0.4671, 0.6983, 0.4716], ["As", "1a", 0.5096, 0.7718, 0.1768], ["As", "1a", 0.5456, 0.8452, 0.8783], ["As", "1a", 0.5833, 0.927, 0.577], ["As", "1a", 0.6216, 0.9983, 0.2883], ["As", "1a", 0.6572, 0.0671, 0.9875], ["As", "1a", 0.6947, 0.1435, 0.6832], ["As", "1a", 0.7669, 0.2855, 0.1136], ["As", "1a", 0.8032, 0.3612, 0.8104], ["As", "1a", 0.836, 0.4308, 0.5079], ["As", "1a", 0.8742, 0.5021, 0.2193], ["As", "1a", 0.9155, 0.5848, 0.917], ["As", "1a", 0.9494, 0.6567, 0.6188], ["As", "1a", 0.9932, 0.7295, 0.3248], ["N", "1a", 0.7264, 0.2146, 0.3984]], "relaxed_in": "r²SCAN", "starting_structure": "a calculated one from the Open Quantum Materials Database"}, "ground_state": {"method": "r²SCAN", "program": "our DFT code", "energy_above_hull_meV_per_atom": 28, "magnetic_order": "none"}, "notes_on_the_results": {"notes": ["Aligned by the mean electrostatic potential, HSE06's valence-band top lies 0.16 eV below r²SCAN's, and its conduction-band bottom 0.25 eV above r²SCAN's, whose gap is 0.65 eV with the supercell's settings. Unless it is said below, a deep level stays put while those edges move, so its depth changes by that edge's shift.", "The level (0/−1) isn't given: a further hole may well be held like the one before it, but this method can't show how deeply. It isn't known whether the defect can turn positive.", "At a charge of −1, with five unpaired electrons and 95% of the atoms' spin on one Mn, it has 1 N at 2.05 Å and 3 As at 2.57 Å, where Ga had 1 N at 2.06 Å and 3 As at 2.49 Å.", "These energies put the crystal 28 meV per atom above its competing phases of other formulas, which is within the functional's error, so it is taken as level with them, which narrows the chemical potentials' range or fixes them.", "These further numbers aren't settled. By r²SCAN's own states, at +4, +2, +1, 0, −1 and −2, (0/−1) lies 0.01 eV inside the valence band. A carrier in a wide orbital is counted from its band edge there, and moves with it from r²SCAN to HSE06. The energy of so spread a hole depends on the cell. At its one k-point, the perfect crystal's highest filled level lies 0.38 eV below the valence-band top.", "These numbers aren't settled, and are only for information. With the Fermi level at the valence-band top, the formation energy came out at 0.76 eV or less at a charge of 0. A bound isn't a run's energy, but that of the next charge with a weakly bound carrier added.", "With the Fermi level at the valence-band top, the formation energy is 1.10 eV at a charge of +1. By these runs that charge is never stable, and in a larger cell the defect may not keep it.", "N₂ is taken as no richer than at 1000 K and 1 bar, and all else is at 0 K. Elemental Mn is taken as antiferromagnetic, body-centred cubic δ-Mn. That came out below α-Mn, the real form at room temperature, in the collinear magnetic orders that we calculated. With the Fermi level less than 0.29 eV below the conduction-band bottom its energy is below zero, so it would form until it had pushed the Fermi level back.", "The remaining notes are on the crystal's structure and ground state.", "At its size, the gap in r²SCAN is typically 20 to 40% too narrow, by our tests, and can be under half the real one."]}, "run_times": {"this_property": ["Our DFT code, r²SCAN single point (54 atoms, 12 k-points): 3.2 min on 4 vCPUs (Intel Xeon Platinum 8375C).", "Our DFT code, HSE06 single point (54 atoms, 4 k-points): 11 min on 32 vCPUs (AMD EPYC).", "Our DFT code, r²SCAN single point with band energies (54 atoms, 20 k-points, bands at 4 k-points): 61 s on 16 vCPUs (AMD EPYC).", "Our DFT code, r²SCAN DFPT Γ-point phonons, permittivity and Born charges with their ground state (54 atoms, 36 k-points, further k-points of its own for the field's response): 2.4 h on 16 vCPUs (AMD EPYC).", "pydefect, finite-size charge corrections, 39 runs: 2 to 3 s each on 4 vCPUs (Intel Xeon), summing to 79 s.", "Its runs, timed or not, include those on the perfect crystal, and any on an element, but not those behind its hull of competing phases."]}}